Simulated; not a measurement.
{"material": "amorphous Si₀.₇La₀.₃O₁.₈₅ on 4H-SiC", "family": "amorphous insulators on GaN and silicon carbide", "design": {"channel": "4H-SiC", "host": "Si", "guest": "La", "share": 0.3, "nitrogen": 0}, "what": "one periodic stack of amorphous Si₀.₇La₀.₃O₁.₈₅ and 4H-SiC(0001), with two interfaces", "formula": "La10C120H24O75Si144", "method": "Quenched from the melt with the learned potential PET-MAD, and partly relaxed in r²SCAN with the channel's inner planes held. The barriers use this stack's line-up, HSE06 edges for the channel, and dielectric-dependent PBE0 edges for the vibrating glass. The channel is two mirrored halves, whose backs are capped with hydrogen and face each other across a gap.", "check_against_measurements": {"summary": "Barriers for holes were compared with 18 photoemission values from three groups, mostly of simple oxides on GaN. A change of insulator within one group's values was 0.63 eV off, against 1.03 eV for predicting no change, but among the metal oxides alone it was hardly better than predicting no change. Barriers for electrons failed the same check (1.6 eV off, no better than no change), and oxynitrides, the interface's own dipole and the other properties are unchecked.", "properties": {"barrier for holes": {"bar": "missed, with an error in a change of 0.63 eV, where 0.5 was allowed and predicting no change gives 1.03", "least_change_taken_as_resolved": "0.65 eV"}}, "failed": {"barrier for electrons": "an error in a change of 1.63 eV, against a bar of 0.50 and 1.60 for predicting no change"}}, "known_limit": "Against 12 measured cases on GaN and SiC, ten of this method's conduction edges were within about 0.8 eV, as often high as low. MgO's was about 3 eV too low, and that of an oxide of Al and Ti 1.5 eV too high. So a change in the barrier for electrons between insulators was no better than predicting none.", "caveats": ["By our own rule, a cell is partly crystallised if its cations' strongest Bragg peak is over half a perfect crystal's. Glassy ones have 0.15 to 0.4 of it, and some lie between.", "The hybrid's gaps of these glasses can miss those of real films by about 2 eV either way. Silica's is 9.9 eV against a measured 8.9 (Afanas'ev and Stesmans, 2000), and MgO's barriers on GaN are 2.3 eV for holes and 0.1 for electrons, against a measured 1.2 and 2.8 (Supardan and colleagues, 2019)."], "against_photoemission": "This very pair wasn't compared. In the check's SiO₂ on 4H-SiC, the insulator's conduction edge over the channel's valence edge is 0.13 eV above one group's measured value, and the barrier for holes is 0.88 eV above one group's measured value. This design may miss by another amount.", "quench_ps": 14.1, "partly_crystallised": false, "strongest_bragg_peak_of_the_cations": 0.261, "barriers_ev": {"electrons": 2.012, "holes": 2.755}, "r2scan_gap_at_one_k_point_ev": 3.059, "largest_force_left_ev_angstrom": 0.048, "structure_from_learned_potential": {"lattice_angstrom": [[9.228, 5.328, 0.0], [-9.228, 5.328, 0.0], [0.0, 0.0, 45.409]], "sites_fractional": [["Si", 0.9967, 0.5017, 0.6033], ["Si", 0.1657, 0.8324, 0.6038], ["Si", 0.0045, 0.0033, 0.6045], ["Si", 0.1618, 0.3371, 0.6012], ["Si", 0.3393, 0.6676, 0.6032], ["Si", 0.3304, 0.1582, 0.6026], ["Si", 0.4882, 0.4876, 0.6025], ["Si", 0.6599, 0.8299, 0.6045], ["Si", 0.4967, 0.9986, 0.604], ["Si", 0.668, 0.3343, 0.603], ["Si", 0.8328, 0.6758, 0.6028], ["Si", 0.8291, 0.1637, 0.6047], ["C", 0.1678, 0.6647, 0.5909], ["C", 0.331, 0.9958, 0.5887], ["C", 0.1673, 0.1696, 0.5897], ["C", 0.3313, 0.4997, 0.5881], ["C", 0.4999, 0.8347, 0.5891], ["C", 0.4982, 0.3274, 0.5899], ["C", 0.6584, 0.6613, 0.5907], ["C", 0.8324, 0.9964, 0.5916], ["C", 0.6648, 0.1665, 0.5899], ["C", 0.8322, 0.5051, 0.5898], ["C", 0.001, 0.8366, 0.5893], ["C", 0.9936, 0.333, 0.5896], ["Si", 0.1671, 0.6663, 0.5485], ["Si", 0.333, 0.9991, 0.5478], ["Si", 0.1666, 0.1667, 0.548], ["Si", 0.3333, 0.5004, 0.5472], ["Si", 0.5001, 0.8338, 0.5479], ["Si", 0.4997, 0.3319, 0.5479], ["Si", 0.6649, 0.6658, 0.5483], ["Si", 0.833, 0.9991, 0.5489], ["Si", 0.6662, 0.1664, 0.5483], ["Si", 0.8333, 0.5011, 0.548], ["Si", 0.0004, 0.8344, 0.548], ["Si", 0.9984, 0.3332, 0.548], ["C", 0.1667, 0.5, 0.5343], ["C", 0.3333, 0.8333, 0.5343], ["C", 0.1667, 1.0, 0.5343], ["C", 0.3333, 0.3333, 0.5343], ["C", 0.5, 0.6667, 0.5343], ["C", 0.5, 0.1667, 0.5343], ["C", 0.6667, 0.5, 0.5343], ["C", 0.8333, 0.8333, 0.5343], ["C", 0.6667, 1.0, 0.5343], ["C", 0.8333, 0.3333, 0.5343], ["C", 0.0, 0.6667, 0.5343], ["C", 0.0, 0.1667, 0.5343], ["Si", 0.1667, 0.5, 0.4926], ["Si", 0.3333, 0.8333, 0.4926], ["Si", 0.1667, 1.0, 0.4926], ["Si", 0.3333, 0.3333, 0.4926], ["Si", 0.5, 0.6667, 0.4926], ["Si", 0.5, 0.1667, 0.4926], ["Si", 0.6667, 0.5, 0.4926], ["Si", 0.8333, 0.8333, 0.4926], ["Si", 0.6667, 1.0, 0.4926], ["Si", 0.8333, 0.3333, 0.4926], ["Si", 0.0, 0.6667, 0.4926], ["Si", 0.0, 0.1667, 0.4926], ["C", 0.1667, 0.6667, 0.4787], ["C", 0.3333, 0.0, 0.4787], ["C", 0.1667, 0.1667, 0.4787], ["C", 0.3333, 0.5, 0.4787], ["C", 0.5, 0.8333, 0.4787], ["C", 0.5, 0.3333, 0.4787], ["C", 0.6667, 0.6667, 0.4787], ["C", 0.8333, 0.0, 0.4787], ["C", 0.6667, 0.1667, 0.4787], ["C", 0.8333, 0.5, 0.4787], ["C", 0.0, 0.8333, 0.4787], ["C", 0.0, 0.3333, 0.4787], ["Si", 0.1667, 0.6667, 0.4371], ["Si", 0.3333, 0.0, 0.4371], ["Si", 0.1667, 0.1667, 0.4371], ["Si", 0.3333, 0.5, 0.4371], ["Si", 0.5, 0.8333, 0.4371], ["Si", 0.5, 0.3333, 0.4371], ["Si", 0.6667, 0.6667, 0.4371], ["Si", 0.8333, 0.0, 0.4371], ["Si", 0.6667, 0.1667, 0.4371], ["Si", 0.8333, 0.5, 0.4371], ["Si", 0.0, 0.8333, 0.4371], ["Si", 0.0, 0.3333, 0.4371], ["C", 1.0, 0.5, 0.4234], ["C", 0.1667, 0.8333, 0.4234], ["C", 0.0, 0.0, 0.4234], ["C", 0.1667, 0.3333, 0.4234], ["C", 0.3333, 0.6667, 0.4234], ["C", 0.3333, 0.1667, 0.4234], ["C", 0.5, 0.5, 0.4234], ["C", 0.6667, 0.8333, 0.4234], ["C", 0.5, 1.0, 0.4234], ["C", 0.6667, 0.3333, 0.4234], ["C", 0.8333, 0.6667, 0.4234], ["C", 0.8333, 0.1667, 0.4234], ["Si", 1.0, 0.5, 0.3817], ["Si", 0.1667, 0.8333, 0.3817], ["Si", 0.0, 0.0, 0.3817], ["Si", 0.1667, 0.3333, 0.3817], ["Si", 0.3333, 0.6667, 0.3817], ["Si", 0.3333, 0.1667, 0.3817], ["Si", 0.5, 0.5, 0.3817], ["Si", 0.6667, 0.8333, 0.3817], ["Si", 0.5, 1.0, 0.3817], ["Si", 0.6667, 0.3333, 0.3817], ["Si", 0.8333, 0.6667, 0.3817], ["Si", 0.8333, 0.1667, 0.3817], ["C", 0.1667, 0.6667, 0.3678], ["C", 0.3333, 0.0, 0.3678], ["C", 0.1667, 0.1667, 0.3678], ["C", 0.3333, 0.5, 0.3678], ["C", 0.5, 0.8333, 0.3678], ["C", 0.5, 0.3333, 0.3678], ["C", 0.6667, 0.6667, 0.3678], ["C", 0.8333, 0.0, 0.3678], ["C", 0.6667, 0.1667, 0.3678], ["C", 0.8333, 0.5, 0.3678], ["C", 0.0, 0.8333, 0.3678], ["C", 0.0, 0.3333, 0.3678], ["H", 0.1667, 0.6667, 0.3443], ["H", 0.3333, 0.0, 0.3443], ["H", 0.1667, 0.1667, 0.3443], ["H", 0.3333, 0.5, 0.3443], ["H", 0.5, 0.8333, 0.3443], ["H", 0.5, 0.3333, 0.3443], ["H", 0.6667, 0.6667, 0.3443], ["H", 0.8333, 0.0, 0.3443], ["H", 0.6667, 0.1667, 0.3443], ["H", 0.8333, 0.5, 0.3443], ["H", 0.0, 0.8333, 0.3443], ["H", 0.0, 0.3333, 0.3443], ["Si", 0.9996, 0.4968, 0.9976], ["Si", 0.1611, 0.8316, 0.0002], ["Si", 0.9952, 0.9985, 0.0022], ["Si", 0.1641, 0.3308, 0.9984], ["Si", 0.3337, 0.6716, 0.9968], ["Si", 0.3255, 0.1612, 0.9988], ["Si", 0.4979, 0.5044, 0.0003], ["Si", 0.6642, 0.8327, 0.0032], ["Si", 0.4975, 0.0001, 0.0025], ["Si", 0.6712, 0.3341, 0.9991], ["Si", 0.8279, 0.6634, 0.0005], ["Si", 0.827, 0.1606, 0.9994], ["C", 0.1655, 0.6662, 0.012], ["C", 0.3299, 0.9988, 0.0138], ["C", 0.165, 0.1658, 0.0141], ["C", 0.3298, 0.5018, 0.0123], ["C", 0.4964, 0.8322, 0.0148], ["C", 0.4977, 0.3317, 0.0108], ["C", 0.6648, 0.6662, 0.0152], ["C", 0.8311, 0.0002, 0.0149], ["C", 0.6659, 0.167, 0.0142], ["C", 0.8343, 0.5, 0.0134], ["C", 0.995, 0.8303, 0.0144], ["C", 0.9953, 0.3283, 0.0125], ["Si", 0.1667, 0.6663, 0.0545], ["Si", 0.3325, 0.9998, 0.0556], ["Si", 0.1669, 0.167, 0.0555], ["Si", 0.3324, 0.5008, 0.0547], ["Si", 0.4983, 0.8322, 0.056], ["Si", 0.4994, 0.3327, 0.0545], ["Si", 0.6664, 0.6665, 0.0562], ["Si", 0.8335, 0.0009, 0.0562], ["Si", 0.6674, 0.1674, 0.0557], ["Si", 0.8339, 0.5, 0.0551], ["Si", 0.999, 0.8323, 0.0558], ["Si", 0.9988, 0.3321, 0.0547], ["C", 0.1667, 0.5, 0.0692], ["C", 0.3333, 0.8333, 0.0692], ["C", 0.1667, 1.0, 0.0692], ["C", 0.3333, 0.3333, 0.0692], ["C", 0.5, 0.6667, 0.0692], ["C", 0.5, 0.1667, 0.0692], ["C", 0.6667, 0.5, 0.0692], ["C", 0.8333, 0.8333, 0.0692], ["C", 0.6667, 1.0, 0.0692], ["C", 0.8333, 0.3333, 0.0692], ["C", 0.0, 0.6667, 0.0692], ["C", 0.0, 0.1667, 0.0692], ["Si", 0.1667, 0.5, 0.1109], ["Si", 0.3333, 0.8333, 0.1109], ["Si", 0.1667, 1.0, 0.1109], ["Si", 0.3333, 0.3333, 0.1109], ["Si", 0.5, 0.6667, 0.1109], ["Si", 0.5, 0.1667, 0.1109], ["Si", 0.6667, 0.5, 0.1109], ["Si", 0.8333, 0.8333, 0.1109], ["Si", 0.6667, 1.0, 0.1109], ["Si", 0.8333, 0.3333, 0.1109], ["Si", 0.0, 0.6667, 0.1109], ["Si", 0.0, 0.1667, 0.1109], ["C", 0.1667, 0.6667, 0.1248], ["C", 0.3333, 0.0, 0.1248], ["C", 0.1667, 0.1667, 0.1248], ["C", 0.3333, 0.5, 0.1248], ["C", 0.5, 0.8333, 0.1248], ["C", 0.5, 0.3333, 0.1248], ["C", 0.6667, 0.6667, 0.1248], ["C", 0.8333, 0.0, 0.1248], ["C", 0.6667, 0.1667, 0.1248], ["C", 0.8333, 0.5, 0.1248], ["C", 0.0, 0.8333, 0.1248], ["C", 0.0, 0.3333, 0.1248], ["Si", 0.1667, 0.6667, 0.1664], ["Si", 0.3333, 0.0, 0.1664], ["Si", 0.1667, 0.1667, 0.1664], ["Si", 0.3333, 0.5, 0.1664], ["Si", 0.5, 0.8333, 0.1664], ["Si", 0.5, 0.3333, 0.1664], ["Si", 0.6667, 0.6667, 0.1664], ["Si", 0.8333, 0.0, 0.1664], ["Si", 0.6667, 0.1667, 0.1664], ["Si", 0.8333, 0.5, 0.1664], ["Si", 0.0, 0.8333, 0.1664], ["Si", 0.0, 0.3333, 0.1664], ["C", 1.0, 0.5, 0.1801], ["C", 0.1667, 0.8333, 0.1801], ["C", 0.0, 0.0, 0.1801], ["C", 0.1667, 0.3333, 0.1801], ["C", 0.3333, 0.6667, 0.1801], ["C", 0.3333, 0.1667, 0.1801], ["C", 0.5, 0.5, 0.1801], ["C", 0.6667, 0.8333, 0.1801], ["C", 0.5, 1.0, 0.1801], ["C", 0.6667, 0.3333, 0.1801], ["C", 0.8333, 0.6667, 0.1801], ["C", 0.8333, 0.1667, 0.1801], ["Si", 1.0, 0.5, 0.2218], ["Si", 0.1667, 0.8333, 0.2218], ["Si", 0.0, 0.0, 0.2218], ["Si", 0.1667, 0.3333, 0.2218], ["Si", 0.3333, 0.6667, 0.2218], ["Si", 0.3333, 0.1667, 0.2218], ["Si", 0.5, 0.5, 0.2218], ["Si", 0.6667, 0.8333, 0.2218], ["Si", 0.5, 1.0, 0.2218], ["Si", 0.6667, 0.3333, 0.2218], ["Si", 0.8333, 0.6667, 0.2218], ["Si", 0.8333, 0.1667, 0.2218], ["C", 0.1667, 0.6667, 0.2357], ["C", 0.3333, 0.0, 0.2357], ["C", 0.1667, 0.1667, 0.2357], ["C", 0.3333, 0.5, 0.2357], ["C", 0.5, 0.8333, 0.2357], ["C", 0.5, 0.3333, 0.2357], ["C", 0.6667, 0.6667, 0.2357], ["C", 0.8333, 0.0, 0.2357], ["C", 0.6667, 0.1667, 0.2357], ["C", 0.8333, 0.5, 0.2357], ["C", 0.0, 0.8333, 0.2357], ["C", 0.0, 0.3333, 0.2357], ["H", 0.1667, 0.6667, 0.2592], ["H", 0.3333, 0.0, 0.2592], ["H", 0.1667, 0.1667, 0.2592], ["H", 0.3333, 0.5, 0.2592], ["H", 0.5, 0.8333, 0.2592], ["H", 0.5, 0.3333, 0.2592], ["H", 0.6667, 0.6667, 0.2592], ["H", 0.8333, 0.0, 0.2592], ["H", 0.6667, 0.1667, 0.2592], ["H", 0.8333, 0.5, 0.2592], ["H", 0.0, 0.8333, 0.2592], ["H", 0.0, 0.3333, 0.2592], ["Si", 0.9984, 0.133, 0.8557], ["O", 0.8389, 0.712, 0.6382], ["O", 0.9053, 0.4557, 0.8509], ["Si", 0.8558, 0.9869, 0.8005], ["O", 0.9242, 0.9909, 0.8337], ["La", 0.2434, 0.7624, 0.6787], ["O", 0.2946, 0.7816, 0.906], ["O", 0.1509, 0.8517, 0.9644], ["O", 0.1201, 0.9731, 0.9163], ["Si", 0.1813, 0.0771, 0.6607], ["O", 0.6095, 0.4425, 0.9254], ["O", 0.1098, 0.4372, 0.8822], ["O", 0.83, 0.3322, 0.6852], ["O", 0.4101, 0.7125, 0.8225], ["O", 0.1549, 0.9662, 0.6889], ["O", 0.6857, 0.7026, 0.9177], ["O", 0.3281, 0.8745, 0.7217], ["O", 0.7168, 0.5375, 0.8691], ["O", 0.6202, 0.6384, 0.6773], ["O", 0.0086, 0.7943, 0.7416], ["O", 0.682, 0.9216, 0.8081], ["Si", 0.5041, 0.6945, 0.6643], ["O", 0.6852, 0.3518, 0.6398], ["O", 0.3469, 0.6978, 0.9608], ["Si", 0.906, 0.4134, 0.7173], ["O", 0.7954, 0.1252, 0.9616], ["O", 0.4025, 0.2292, 0.8288], ["O", 0.9789, 0.508, 0.64], ["O", 0.6337, 0.7388, 0.8538], ["O", 0.4917, 0.9929, 0.6394], ["La", 0.5594, 0.3935, 0.7095], ["Si", 0.5854, 0.76, 0.8219], ["Si", 0.858, 0.5315, 0.8772], ["O", 0.0687, 0.7837, 0.8007], ["Si", 0.4388, 0.0378, 0.7308], ["O", 0.1613, 0.3217, 0.9631], ["Si", 0.7917, 0.6977, 0.6722], ["O", 0.8905, 0.8801, 0.7814], ["O", 0.275, 0.9938, 0.8608], ["La", 0.4912, 0.5045, 0.8817], ["O", 0.8095, 0.555, 0.6805], ["La", 0.2127, 0.4602, 0.7304], ["O", 0.903, 0.1342, 0.784], ["La", 0.0219, 0.338, 0.9285], ["O", 0.3638, 0.6659, 0.6392], ["O", 0.3226, 0.3168, 0.7309], ["La", 0.3801, 0.0256, 0.9128], ["O", 0.5057, 0.145, 0.7019], ["La", 0.7664, 0.2307, 0.7738], ["O", 0.58, 0.0642, 0.7497], ["Si", 0.3892, 0.7299, 0.9249], ["O", 0.5128, 0.0021, 0.9662], ["Si", 0.3769, 0.3183, 0.8035], ["O", 0.9639, 0.2487, 0.8396], ["O", 0.8838, 0.8314, 0.695], ["O", 0.3866, 0.591, 0.9116], ["O", 0.0604, 0.5534, 0.708], ["La", 0.8638, 0.836, 0.8863], ["Si", 0.2938, 0.5518, 0.809], ["O", 0.4457, 0.4482, 0.6381], ["Si", 0.2967, 0.3901, 0.658], ["O", 0.8049, 0.6078, 0.7803], ["O", 0.32, 0.1346, 0.6386], ["La", 0.172, 0.7661, 0.8435], ["Si", 0.0302, 0.9104, 0.716], ["O", 0.8217, 0.1601, 0.6398], ["O", 0.696, 0.3353, 0.9637], ["O", 0.556, 0.891, 0.922], ["O", 0.8037, 0.652, 0.9643], ["O", 0.3436, 0.4365, 0.8202], ["Si", 0.832, 0.439, 0.6595], ["O", 0.0346, 0.0195, 0.6408], ["O", 0.2334, 0.2377, 0.6761], ["O", 0.9324, 0.0871, 0.888], ["O", 0.163, 0.8326, 0.639], ["O", 0.5283, 0.3945, 0.7851], ["O", 0.5925, 0.6564, 0.7965], ["O", 0.3487, 0.0987, 0.7502], ["O", 0.1444, 0.5205, 0.8259], ["O", 0.8456, 0.4475, 0.909], ["Si", 0.6577, 0.5935, 0.9442], ["O", 0.4928, 0.8033, 0.6872], ["Si", 0.692, 0.3482, 0.928], ["O", 0.0846, 0.0615, 0.7342], ["O", 0.9976, 0.9936, 0.966], ["Si", 0.9513, 0.7677, 0.7767], ["O", 0.2916, 0.1266, 0.9624], ["O", 0.1682, 0.1826, 0.8544], ["O", 0.1633, 0.3597, 0.637], ["O", 0.2361, 0.2148, 0.7831], ["La", 0.6535, 0.0548, 0.676], ["Si", 0.6396, 0.9731, 0.952], ["O", 0.0035, 0.4852, 0.9625], ["Si", 0.3056, 0.158, 0.8586], ["O", 0.9527, 0.3126, 0.736], ["Si", 0.6364, 0.5651, 0.7746], ["O", 0.9891, 0.7007, 0.877], ["O", 0.7708, 0.4034, 0.7356], ["O", 0.6391, 0.8156, 0.6406], ["O", 0.3522, 0.5212, 0.6819], ["O", 0.6219, 0.1913, 0.9143], ["O", 0.3941, 0.2436, 0.887], ["Si", 0.1311, 0.9855, 0.9509], ["O", 0.6642, 0.8486, 0.9674], ["Si", 0.2446, 0.1675, 0.7491], ["Si", 0.0317, 0.4121, 0.8516], ["O", 0.516, 0.5374, 0.965], ["O", 0.6051, 0.5736, 0.7407], ["O", 0.2722, 0.5501, 0.7747]]}, "structure_after_r2scan": {"lattice_angstrom": [[9.228, 5.328, 0.0], [-9.228, 5.328, 0.0], [0.0, 0.0, 45.409]], "sites_fractional": [["Si", 0.9996, 0.5031, 0.6032], ["Si", 0.1673, 0.8336, 0.6034], ["Si", 0.007, 0.0045, 0.6047], ["Si", 0.1654, 0.3377, 0.6016], ["Si", 0.3413, 0.6684, 0.6034], ["Si", 0.3333, 0.1596, 0.6022], ["Si", 0.4921, 0.4895, 0.6024], ["Si", 0.6625, 0.8304, 0.6044], ["Si", 0.4986, 0.9986, 0.6043], ["Si", 0.6717, 0.3343, 0.6035], ["Si", 0.835, 0.6757, 0.6031], ["Si", 0.8328, 0.1652, 0.6043], ["C", 0.17, 0.6659, 0.5908], ["C", 0.3336, 0.9969, 0.5886], ["C", 0.1694, 0.1703, 0.5896], ["C", 0.3338, 0.5004, 0.5883], ["C", 0.502, 0.8352, 0.5892], ["C", 0.5018, 0.3288, 0.5901], ["C", 0.6614, 0.6623, 0.5906], ["C", 0.8347, 0.9972, 0.5916], ["C", 0.6669, 0.1664, 0.5901], ["C", 0.8341, 0.5054, 0.5899], ["C", 0.0022, 0.8371, 0.5894], ["C", 0.9974, 0.3344, 0.5898], ["Si", 0.1676, 0.6665, 0.5485], ["Si", 0.3336, 0.9991, 0.5478], ["Si", 0.1668, 0.1668, 0.548], ["Si", 0.3336, 0.5005, 0.5474], ["Si", 0.5004, 0.8339, 0.5481], ["Si", 0.5005, 0.3321, 0.5481], ["Si", 0.6652, 0.6657, 0.5484], ["Si", 0.8335, 0.999, 0.5489], ["Si", 0.6663, 0.1663, 0.5485], ["Si", 0.8334, 0.5011, 0.5481], ["Si", 0.0005, 0.8344, 0.5481], ["Si", 0.9991, 0.3335, 0.5481], ["C", 0.1667, 0.5, 0.5343], ["C", 0.3333, 0.8333, 0.5343], ["C", 0.1667, 1.0, 0.5343], ["C", 0.3333, 0.3333, 0.5343], ["C", 0.5, 0.6667, 0.5343], ["C", 0.5, 0.1667, 0.5343], ["C", 0.6667, 0.5, 0.5343], ["C", 0.8333, 0.8333, 0.5343], ["C", 0.6667, 1.0, 0.5343], ["C", 0.8333, 0.3333, 0.5343], ["C", 0.0, 0.6667, 0.5343], ["C", 0.0, 0.1667, 0.5343], ["Si", 0.1667, 0.5, 0.4926], ["Si", 0.3333, 0.8333, 0.4926], ["Si", 0.1667, 1.0, 0.4926], ["Si", 0.3333, 0.3333, 0.4926], ["Si", 0.5, 0.6667, 0.4926], ["Si", 0.5, 0.1667, 0.4926], ["Si", 0.6667, 0.5, 0.4926], ["Si", 0.8333, 0.8333, 0.4926], ["Si", 0.6667, 1.0, 0.4926], ["Si", 0.8333, 0.3333, 0.4926], ["Si", 0.0, 0.6667, 0.4926], ["Si", 0.0, 0.1667, 0.4926], ["C", 0.1667, 0.6667, 0.4787], ["C", 0.3333, 0.0, 0.4787], ["C", 0.1667, 0.1667, 0.4787], ["C", 0.3333, 0.5, 0.4787], ["C", 0.5, 0.8333, 0.4787], ["C", 0.5, 0.3333, 0.4787], ["C", 0.6667, 0.6667, 0.4787], ["C", 0.8333, 0.0, 0.4787], ["C", 0.6667, 0.1667, 0.4787], ["C", 0.8333, 0.5, 0.4787], ["C", 0.0, 0.8333, 0.4787], ["C", 0.0, 0.3333, 0.4787], ["Si", 0.1667, 0.6667, 0.4371], ["Si", 0.3333, 0.0, 0.4371], ["Si", 0.1667, 0.1667, 0.4371], ["Si", 0.3333, 0.5, 0.4371], ["Si", 0.5, 0.8333, 0.4371], ["Si", 0.5, 0.3333, 0.4371], ["Si", 0.6667, 0.6667, 0.4371], ["Si", 0.8333, 0.0, 0.4371], ["Si", 0.6667, 0.1667, 0.4371], ["Si", 0.8333, 0.5, 0.4371], ["Si", 0.0, 0.8333, 0.4371], ["Si", 0.0, 0.3333, 0.4371], ["C", 1.0, 0.5, 0.4234], ["C", 0.1667, 0.8333, 0.4234], ["C", 0.0, 0.0, 0.4234], ["C", 0.1667, 0.3333, 0.4234], ["C", 0.3333, 0.6667, 0.4234], ["C", 0.3333, 0.1667, 0.4234], ["C", 0.5, 0.5, 0.4234], ["C", 0.6667, 0.8333, 0.4234], ["C", 0.5, 1.0, 0.4234], ["C", 0.6667, 0.3333, 0.4234], ["C", 0.8333, 0.6667, 0.4234], ["C", 0.8333, 0.1667, 0.4234], ["Si", 1.0, 0.5, 0.3817], ["Si", 0.1667, 0.8333, 0.3817], ["Si", 0.0, 0.0, 0.3817], ["Si", 0.1667, 0.3333, 0.3817], ["Si", 0.3333, 0.6667, 0.3817], ["Si", 0.3333, 0.1667, 0.3817], ["Si", 0.5, 0.5, 0.3817], ["Si", 0.6667, 0.8333, 0.3817], ["Si", 0.5, 1.0, 0.3817], ["Si", 0.6667, 0.3333, 0.3817], ["Si", 0.8333, 0.6667, 0.3817], ["Si", 0.8333, 0.1667, 0.3817], ["C", 0.1667, 0.6667, 0.3678], ["C", 0.3333, 0.0, 0.3678], ["C", 0.1667, 0.1667, 0.3678], ["C", 0.3333, 0.5, 0.3678], ["C", 0.5, 0.8333, 0.3678], ["C", 0.5, 0.3333, 0.3678], ["C", 0.6667, 0.6667, 0.3678], ["C", 0.8333, 0.0, 0.3678], ["C", 0.6667, 0.1667, 0.3678], ["C", 0.8333, 0.5, 0.3678], ["C", 0.0, 0.8333, 0.3678], ["C", 0.0, 0.3333, 0.3678], ["H", 0.1667, 0.6667, 0.3443], ["H", 0.3333, 0.0, 0.3443], ["H", 0.1667, 0.1667, 0.3443], ["H", 0.3333, 0.5, 0.3443], ["H", 0.5, 0.8333, 0.3443], ["H", 0.5, 0.3333, 0.3443], ["H", 0.6667, 0.6667, 0.3443], ["H", 0.8333, 0.0, 0.3443], ["H", 0.6667, 0.1667, 0.3443], ["H", 0.8333, 0.5, 0.3443], ["H", 0.0, 0.8333, 0.3443], ["H", 0.0, 0.3333, 0.3443], ["Si", 0.0006, 0.4975, 0.9978], ["Si", 0.1628, 0.8325, 0.0003], ["Si", 0.9968, 0.9989, 0.0022], ["Si", 0.1654, 0.3309, 0.9986], ["Si", 0.3351, 0.6721, 0.9967], ["Si", 0.3283, 0.163, 0.9994], ["Si", 0.4997, 0.5047, 0.0002], ["Si", 0.6654, 0.8335, 0.003], ["Si", 0.4984, 0.0006, 0.0026], ["Si", 0.6726, 0.3348, 0.9994], ["Si", 0.8294, 0.6637, 0.001], ["Si", 0.8285, 0.1616, 0.9998], ["C", 0.1669, 0.667, 0.0119], ["C", 0.3313, 0.9993, 0.0141], ["C", 0.1661, 0.1662, 0.0143], ["C", 0.3314, 0.5022, 0.0122], ["C", 0.4974, 0.8326, 0.0148], ["C", 0.4996, 0.3328, 0.0112], ["C", 0.6658, 0.6671, 0.0151], ["C", 0.8327, 0.0004, 0.0149], ["C", 0.6666, 0.1674, 0.0144], ["C", 0.8354, 0.5004, 0.0137], ["C", 0.9962, 0.8307, 0.0144], ["C", 0.9968, 0.3291, 0.0127], ["Si", 0.1669, 0.6665, 0.0544], ["Si", 0.3328, 0.9998, 0.0556], ["Si", 0.1669, 0.167, 0.0555], ["Si", 0.3327, 0.5009, 0.0545], ["Si", 0.4984, 0.8321, 0.0558], ["Si", 0.4996, 0.3328, 0.0546], ["Si", 0.6665, 0.6667, 0.0561], ["Si", 0.8338, 0.0008, 0.0561], ["Si", 0.6675, 0.1674, 0.0557], ["Si", 0.8342, 0.5, 0.0551], ["Si", 0.9991, 0.8321, 0.0557], ["Si", 0.9989, 0.332, 0.0547], ["C", 0.1667, 0.5, 0.0692], ["C", 0.3333, 0.8333, 0.0692], ["C", 0.1667, 1.0, 0.0692], ["C", 0.3333, 0.3333, 0.0692], ["C", 0.5, 0.6667, 0.0692], ["C", 0.5, 0.1667, 0.0692], ["C", 0.6667, 0.5, 0.0692], ["C", 0.8333, 0.8333, 0.0692], ["C", 0.6667, 1.0, 0.0692], ["C", 0.8333, 0.3333, 0.0692], ["C", 0.0, 0.6667, 0.0692], ["C", 0.0, 0.1667, 0.0692], ["Si", 0.1667, 0.5, 0.1109], ["Si", 0.3333, 0.8333, 0.1109], ["Si", 0.1667, 1.0, 0.1109], ["Si", 0.3333, 0.3333, 0.1109], ["Si", 0.5, 0.6667, 0.1109], ["Si", 0.5, 0.1667, 0.1109], ["Si", 0.6667, 0.5, 0.1109], ["Si", 0.8333, 0.8333, 0.1109], ["Si", 0.6667, 1.0, 0.1109], ["Si", 0.8333, 0.3333, 0.1109], ["Si", 0.0, 0.6667, 0.1109], ["Si", 0.0, 0.1667, 0.1109], ["C", 0.1667, 0.6667, 0.1248], ["C", 0.3333, 0.0, 0.1248], ["C", 0.1667, 0.1667, 0.1248], ["C", 0.3333, 0.5, 0.1248], ["C", 0.5, 0.8333, 0.1248], ["C", 0.5, 0.3333, 0.1248], ["C", 0.6667, 0.6667, 0.1248], ["C", 0.8333, 0.0, 0.1248], ["C", 0.6667, 0.1667, 0.1248], ["C", 0.8333, 0.5, 0.1248], ["C", 0.0, 0.8333, 0.1248], ["C", 0.0, 0.3333, 0.1248], ["Si", 0.1667, 0.6667, 0.1664], ["Si", 0.3333, 0.0, 0.1664], ["Si", 0.1667, 0.1667, 0.1664], ["Si", 0.3333, 0.5, 0.1664], ["Si", 0.5, 0.8333, 0.1664], ["Si", 0.5, 0.3333, 0.1664], ["Si", 0.6667, 0.6667, 0.1664], ["Si", 0.8333, 0.0, 0.1664], ["Si", 0.6667, 0.1667, 0.1664], ["Si", 0.8333, 0.5, 0.1664], ["Si", 0.0, 0.8333, 0.1664], ["Si", 0.0, 0.3333, 0.1664], ["C", 1.0, 0.5, 0.1801], ["C", 0.1667, 0.8333, 0.1801], ["C", 0.0, 0.0, 0.1801], ["C", 0.1667, 0.3333, 0.1801], ["C", 0.3333, 0.6667, 0.1801], ["C", 0.3333, 0.1667, 0.1801], ["C", 0.5, 0.5, 0.1801], ["C", 0.6667, 0.8333, 0.1801], ["C", 0.5, 1.0, 0.1801], ["C", 0.6667, 0.3333, 0.1801], ["C", 0.8333, 0.6667, 0.1801], ["C", 0.8333, 0.1667, 0.1801], ["Si", 1.0, 0.5, 0.2218], ["Si", 0.1667, 0.8333, 0.2218], ["Si", 0.0, 0.0, 0.2218], ["Si", 0.1667, 0.3333, 0.2218], ["Si", 0.3333, 0.6667, 0.2218], ["Si", 0.3333, 0.1667, 0.2218], ["Si", 0.5, 0.5, 0.2218], ["Si", 0.6667, 0.8333, 0.2218], ["Si", 0.5, 1.0, 0.2218], ["Si", 0.6667, 0.3333, 0.2218], ["Si", 0.8333, 0.6667, 0.2218], ["Si", 0.8333, 0.1667, 0.2218], ["C", 0.1667, 0.6667, 0.2357], ["C", 0.3333, 0.0, 0.2357], ["C", 0.1667, 0.1667, 0.2357], ["C", 0.3333, 0.5, 0.2357], ["C", 0.5, 0.8333, 0.2357], ["C", 0.5, 0.3333, 0.2357], ["C", 0.6667, 0.6667, 0.2357], ["C", 0.8333, 0.0, 0.2357], ["C", 0.6667, 0.1667, 0.2357], ["C", 0.8333, 0.5, 0.2357], ["C", 0.0, 0.8333, 0.2357], ["C", 0.0, 0.3333, 0.2357], ["H", 0.1667, 0.6667, 0.2592], ["H", 0.3333, 0.0, 0.2592], ["H", 0.1667, 0.1667, 0.2592], ["H", 0.3333, 0.5, 0.2592], ["H", 0.5, 0.8333, 0.2592], ["H", 0.5, 0.3333, 0.2592], ["H", 0.6667, 0.6667, 0.2592], ["H", 0.8333, 0.0, 0.2592], ["H", 0.6667, 0.1667, 0.2592], ["H", 0.8333, 0.5, 0.2592], ["H", 0.0, 0.8333, 0.2592], ["H", 0.0, 0.3333, 0.2592], ["Si", 0.02, 0.1523, 0.8559], ["O", 0.8425, 0.7121, 0.6385], ["O", 0.9392, 0.4813, 0.8518], ["Si", 0.8777, 0.9988, 0.8012], ["O", 0.9534, 0.0117, 0.8341], ["La", 0.2671, 0.7938, 0.677], ["O", 0.2988, 0.7842, 0.9061], ["O", 0.155, 0.8553, 0.9644], ["O", 0.1304, 0.9837, 0.9168], ["Si", 0.1877, 0.0829, 0.6604], ["O", 0.6168, 0.4429, 0.9254], ["O", 0.1263, 0.4416, 0.884], ["O", 0.8606, 0.345, 0.6861], ["O", 0.4448, 0.7166, 0.8289], ["O", 0.166, 0.9735, 0.6885], ["O", 0.6941, 0.7016, 0.9179], ["O", 0.3544, 0.9004, 0.7228], ["O", 0.7051, 0.4968, 0.8659], ["O", 0.6296, 0.6446, 0.6785], ["O", 0.0291, 0.8079, 0.7424], ["O", 0.7058, 0.9277, 0.8105], ["Si", 0.5094, 0.6952, 0.6645], ["O", 0.6944, 0.3471, 0.6403], ["O", 0.3495, 0.6985, 0.9606], ["Si", 0.9364, 0.442, 0.7171], ["O", 0.7976, 0.1272, 0.962], ["O", 0.4118, 0.2281, 0.8285], ["O", 0.9844, 0.5117, 0.6397], ["O", 0.6756, 0.7544, 0.8572], ["O", 0.4933, 0.9917, 0.64], ["La", 0.5682, 0.4018, 0.7137], ["Si", 0.6191, 0.7697, 0.8257], ["Si", 0.8589, 0.5316, 0.8768], ["O", 0.091, 0.7919, 0.8006], ["Si", 0.4639, 0.0656, 0.7309], ["O", 0.1629, 0.3205, 0.9634], ["Si", 0.7989, 0.6972, 0.6727], ["O", 0.9115, 0.8893, 0.7829], ["O", 0.2762, 0.9971, 0.8618], ["La", 0.5064, 0.5092, 0.8812], ["O", 0.8101, 0.5508, 0.6805], ["La", 0.2633, 0.5391, 0.7315], ["O", 0.9169, 0.1416, 0.7836], ["La", 0.0266, 0.3401, 0.9289], ["O", 0.3673, 0.6703, 0.6395], ["O", 0.3152, 0.3526, 0.7325], ["La", 0.3915, 0.0309, 0.9133], ["O", 0.5477, 0.1621, 0.7013], ["La", 0.801, 0.2631, 0.7743], ["O", 0.589, 0.1012, 0.7552], ["Si", 0.3948, 0.7325, 0.9247], ["O", 0.5139, 0.0038, 0.9663], ["Si", 0.392, 0.3207, 0.8029], ["O", 0.9866, 0.2674, 0.8391], ["O", 0.8962, 0.8305, 0.6955], ["O", 0.401, 0.5992, 0.9112], ["O", 0.0814, 0.5888, 0.7062], ["La", 0.8827, 0.8628, 0.891], ["Si", 0.326, 0.5689, 0.812], ["O", 0.4547, 0.4546, 0.6383], ["Si", 0.3062, 0.3934, 0.6585], ["O", 0.8282, 0.6155, 0.7812], ["O", 0.3241, 0.1366, 0.6382], ["La", 0.1693, 0.7677, 0.8454], ["Si", 0.0436, 0.9179, 0.7161], ["O", 0.8306, 0.1648, 0.6395], ["O", 0.6996, 0.3377, 0.9641], ["O", 0.5602, 0.8961, 0.9219], ["O", 0.8074, 0.6523, 0.9648], ["O", 0.3606, 0.4393, 0.82], ["Si", 0.8408, 0.4384, 0.6601], ["O", 0.0391, 0.0255, 0.6412], ["O", 0.2489, 0.2428, 0.6768], ["O", 0.9483, 0.1104, 0.888], ["O", 0.1638, 0.8373, 0.6386], ["O", 0.5463, 0.4, 0.7851], ["O", 0.6216, 0.6597, 0.8014], ["O", 0.3747, 0.1514, 0.7404], ["O", 0.1764, 0.5388, 0.8286], ["O", 0.8534, 0.4514, 0.9089], ["Si", 0.6627, 0.5924, 0.9444], ["O", 0.5009, 0.8046, 0.688], ["Si", 0.7011, 0.3508, 0.9282], ["O", 0.0933, 0.0721, 0.7328], ["O", 0.0018, 0.995, 0.9658], ["Si", 0.9721, 0.7781, 0.7774], ["O", 0.2977, 0.1312, 0.963], ["O", 0.1904, 0.2041, 0.857], ["O", 0.1712, 0.3588, 0.6376], ["O", 0.2529, 0.2154, 0.7825], ["La", 0.6691, 0.0594, 0.6752], ["Si", 0.642, 0.9777, 0.9521], ["O", 0.0046, 0.4857, 0.9627], ["Si", 0.3194, 0.1649, 0.859], ["O", 0.0011, 0.3649, 0.7384], ["Si", 0.6592, 0.574, 0.7771], ["O", 0.9743, 0.706, 0.8776], ["O", 0.7964, 0.4242, 0.735], ["O", 0.6427, 0.8162, 0.6406], ["O", 0.3646, 0.528, 0.6815], ["O", 0.6358, 0.1919, 0.9156], ["O", 0.4127, 0.2465, 0.8873], ["Si", 0.1393, 0.9916, 0.9514], ["O", 0.665, 0.8516, 0.9672], ["Si", 0.2501, 0.1943, 0.7467], ["Si", 0.0577, 0.4277, 0.8528], ["O", 0.5201, 0.536, 0.9648], ["O", 0.6249, 0.5901, 0.7436], ["O", 0.3123, 0.5888, 0.7782]]}, "definitions": "The barrier for holes is the channel's valence edge less the insulator's, and that for electrons is the insulator's conduction edge less the channel's. By our own rule, the glass's valence edge passes over one filled level for every 20 anions, which in oxides usually puts it 0.2 to 0.7 eV under the highest, and with nitrogen can put it further. Its conduction edge passes over up to as many empty levels that are spread over fewer than ten atoms.", "run_times": ["r²SCAN and HSE06 on the channel's crystal (8 atoms): 8 s on 16 vCPUs (Intel Xeon).", "melt, quench and vibrations of the glass with PET-MAD, 6 runs (114 atoms): 1,766 to 1,977 s each on 4 vCPUs (AMD EPYC).", "r²SCAN relaxation of the glass in the DFT code, 6 runs (114 atoms): 134 to 541 s each on 16 vCPUs (AMD EPYC, Intel Xeon).", "levels of the glass in the DFT code, once with HSE06 and twice with dielectric-dependent PBE0, 6 runs (114 atoms): 305 to 503 s each on 16 vCPUs (AMD EPYC, Intel Xeon).", "melt and quench of the insulator on the channel with PET-MAD, 10 runs (277 atoms): 1,100 to 1,581 s each on 16 vCPUs (AMD EPYC).", "r²SCAN relaxation of the stack in the DFT code, 10 runs (373 atoms): 198 to 495 s each on 16 vCPUs (AMD EPYC, Intel Xeon)."]}